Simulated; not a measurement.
{"title": "CHF₃ breaking its C–F bond, on bare β-Mo₂N(001)", "sort": "an etchant's dissociation", "process": "chemical etching, by neutral molecules or atoms in a vacuum, with no ions, light or solvent", "equation": "the surface + CHF₃(g) → CHF₂ (on 2 Mo) + F (on 1 Mo)", "notation": "A star marks an atom that is bound to the rest of the solid, a dot a dangling bond, and (g) one molecule or atom in the gas.", "surface": "bare β-Mo₂N(001).", "molecules": ["CHF₃, trifluoromethane"], "series": [{"series": "A molecule breaks one of its bonds on a bare surface (the surface: bare β-Mo₂N(001))", "what_changes": "the etchant", "here": "CHF₃"}, {"series": "A molecule breaks one of its bonds on a bare surface (the etchant: CHF₃)", "what_changes": "the surface and its site", "here": "bare β-Mo₂N(001)"}], "method": {"slab": "The slab was cut from the bulk crystal, with 4 atomic layers. The lowest 2 are held at the bulk's places. The best arrangements from annealing with the learned potential PET-MAD-S were at most 0.01 eV lower in DFT. For this record DFT relaxed all but the 48 held atoms of the slab's 96 (Mo₆₄N₃₂), in a periodic cell of 12.01 by 12.01 Å at 90° (1.44 nm²) that is 22.5 Å high.", "dft": "Plane-wave PAW DFT, with a cutoff of 570 eV (around which the plane waves fade out), a 3×3 mesh of k-points centred on Γ, Gaussian smearing of 0.2 eV and a dipole correction. Each gas is one molecule in a box, at the same cutoff. Structures were converged on r²SCAN+rVV10's own forces, to 0.03 eV/Å unless a doubt says otherwise, by our optimiser, in which a learned potential only chooses the next point. Each energy is then a single point with a search for lower electronic states, magnetic ones included. The values in rev-vdW-DF2 and RPBE are such single points on r²SCAN+rVV10's structures, and not those methods' own minima or saddles. RPBE has no dispersion term, so can put a state that dispersion binds, as it does a large adsorbed molecule, far too high.", "search": "Paths were searched with the potential PET-MAD (PET-MAD-S 1.6, learned from r²SCAN without spin), with D3(BJ) added. From 6 choices of reacting atoms it relaxed 112 poses with the bonds half made, tried to climb from 20 of them to saddles, and drove the bonds from 10 other starts, and found 18 paths, repeats included. The choices were of these sorts: with only F drawn to Mo; with F drawn to Mo and C to N; with F drawn to Mo and C to Mo. 3 of the lowest paths were then tried in DFT. The record gives one that runs downhill from the gas if there is one, and otherwise the lowest, preferring those without side reactions. Each saddle has a negative curvature in DFT, and was followed down on both sides. A lower path, or another reaction altogether, may exist. Any barrier between the gas and the path's start wasn't searched for in DFT. Beside those counts, a second search from 40 new starts, with another learned potential, offered DFT no further path. The lowest product was sought from poses of the whole gas, and then by 374 relaxations in another learned potential, with the fragments set down at random sites or as in like cases' products. DFT relaxed 4 of the forms that those searches gave. The times that are listed leave out those searches' runs on the potentials.", "zero_point_terms": "They are harmonic, from the vibrations of 9 atoms at and around the reacting bonds, with all the others held.", "warnings": "The optimiser's points go through the program's interface for dynamics, which can warn of a trajectory's energy whenever the search jumps to an unrelated structure. A real change of electronic state at a given structure shows against its single point, and is then listed as a doubt."}, "known_errors": ["This sort of step hasn't been checked against measurements. Where 17 saddles from the same search were set against experiments, mostly for small molecules on silicon and metals, r²SCAN+rVV10's energy from the gas was off by 0.38 eV on average (70% of their mean size), and too low in 16. In a related check of 14 measured bonds of H, O, Cl and I atoms to metals, r²SCAN+rVV10 overbound by a mean 12% (28% in the four with a halogen), where RPBE erred by 5%.", "In a random 44 steps with a whole barrier, a harder search from another seed moved that by a mean 0.04 eV (3%), and lowered no highest saddle by over 0.05 eV, but in two it found only a barrier 0.3 or 0.5 eV (5 or 48%) higher. Of eight with a partial or stray path, it lowered one by 1.05 eV (75% of those barriers' mean). Of 11 with no barrier, it gave a saddle in one. ", "Energies are electronic ones, extrapolated to no smearing, with no zero-point, thermal or entropy terms and no spin–orbit coupling. They hold for this slab and coverage, and the slab's size wasn't varied for this case."], "doubts": ["Some of these results are doubtful; see the notes after them."], "reacting_bonds": {"mechanism_searched": "One C–F bond parts. The halves were drawn towards open atoms of the surface, but are free to end anywhere, or to part further.", "site_and_mechanism": "with only F drawn to Mo", "bonds_to_break": ["F99–C97"], "pairs_that_the_search_drew_together": ["Mo89–F99"]}, "outcome": "One saddle was found on the path. The lowest product found with no other bond of the gas parted is CHF₂ (on 3 Mo) + F (on 1 Mo).", "values": [{"quantity": "barrier", "definition": "The energy of the saddle less that of the path's start.", "eV": {"r²SCAN+rVV10": 0.96, "rev-vdW-DF2": 0.85, "RPBE": 0.93}, "agreement": "The slab's 2 methods with dispersion span 0.11 eV, or 11% of r²SCAN+rVV10's value.", "zero_point_term_to_add_eV": {"r²SCAN+rVV10": -0.1}}, {"quantity": "saddle's energy from the gas", "definition": "The energy of the saddle less that of the reactants apart. It's negative where the saddle lies below the gas's level.", "eV": {"r²SCAN+rVV10": 0.54, "rev-vdW-DF2": 0.61, "RPBE": 1.23}, "agreement": "The slab's 2 methods with dispersion agree on the sign, and span 0.07 eV, or 13% of r²SCAN+rVV10's value. RPBE, without dispersion, has the same sign as r²SCAN+rVV10.", "zero_point_term_to_add_eV": {"r²SCAN+rVV10": -0.08}}, {"quantity": "reverse barrier", "definition": "The energy of the saddle less that of the path's end.", "eV": {"r²SCAN+rVV10": 2.85, "rev-vdW-DF2": 2.59, "RPBE": 2.46}, "agreement": "The slab's 2 methods with dispersion span 0.26 eV, or 9% of r²SCAN+rVV10's value.", "zero_point_term_to_add_eV": {"r²SCAN+rVV10": -0.03}}, {"quantity": "largest rise", "definition": "Each method's own largest rise from one state to a later one, between the reactants and the products, among the states that it calculated. In r²SCAN+rVV10 it's from the path's start to the saddle.", "eV": {"r²SCAN+rVV10": 0.96, "rev-vdW-DF2": 0.85, "RPBE": 1.23}, "agreement": "The slab's 2 methods with dispersion span 0.11 eV, or 11% of r²SCAN+rVV10's value.", "zero_point_term_to_add_eV": {"r²SCAN+rVV10": -0.1}}, {"quantity": "adsorption energy", "definition": "The energy of the path's start less that of the reactants apart. It's negative where the gas binds, before it reacts. Only places near the reacting sites were searched.", "eV": {"r²SCAN+rVV10": -0.42, "rev-vdW-DF2": -0.23, "RPBE": 0.3}, "agreement": "The slab's 2 methods with dispersion agree on the sign, and span 0.19 eV, or 45% of r²SCAN+rVV10's value. RPBE, without dispersion, has the opposite sign to r²SCAN+rVV10.", "zero_point_term_to_add_eV": {"r²SCAN+rVV10": 0.02}}, {"quantity": "reaction energy", "definition": "The energy of the path's end less that of the reactants apart. It's negative where the step releases energy. The product is the minimum in which this path ends, and may not be the lowest.", "eV": {"r²SCAN+rVV10": -2.3, "rev-vdW-DF2": -1.97, "RPBE": -1.22}, "agreement": "The slab's 2 methods with dispersion agree on the sign, and span 0.33 eV, or 14% of r²SCAN+rVV10's value. RPBE, without dispersion, has the same sign as r²SCAN+rVV10.", "zero_point_term_to_add_eV": {"r²SCAN+rVV10": -0.05}}, {"quantity": "reaction energy to the lowest product found", "definition": "The energy of the same bond's splitting, to the lowest product of a separate search over sites and conformers, which a learned potential proposed and DFT relaxed. No path to that product was calculated. This case's series take this value. In it C97 is bonded to H98, F101, F100 and Mo73; F99 is bonded to Mo89.", "eV": {"r²SCAN+rVV10": -2.58, "rev-vdW-DF2": -2.19, "RPBE": -1.29}, "agreement": "The slab's 2 methods with dispersion agree on the sign, and span 0.39 eV, or 15% of r²SCAN+rVV10's value. RPBE, without dispersion, has the same sign as r²SCAN+rVV10."}], "rate_constants": {"about": "log₁₀ of rates in s⁻¹ over one saddle at one site, by harmonic transition-state theory. Each takes its method's energies, and r²SCAN+rVV10's quantum vibrations of the atoms that the zero-point terms cover, with those under 50 cm⁻¹ raised to that. The spread is that of the methods with dispersion. It isn't the whole error, since tunnelling, other paths, anharmonic motion and the other atoms' entropy are left out. None is given where a barrier is too low for the theory, or from a molecule that the method binds by under 3kT. They haven't been checked against measurements, and aren't rates of growth or etching.", "tables": [{"of": "From the gas over the saddle. It's for a free site and an ideal gas at 1 Torr, and holds while adsorbed molecules mostly desorb again. None is given where they would mostly fill the site.", "rates": [{"celsius": 25, "log10_per_second": {"r²SCAN+rVV10": -6.4, "rev-vdW-DF2": -7.5, "RPBE": -18.0}, "spread_in_decades": 1.1}, {"celsius": 250, "log10_per_second": {"r²SCAN+rVV10": -2.4, "rev-vdW-DF2": -3.1, "RPBE": -9.1}, "spread_in_decades": 0.7}, {"celsius": 600, "log10_per_second": {"r²SCAN+rVV10": -0.1, "rev-vdW-DF2": -0.5, "RPBE": -4.0}, "spread_in_decades": 0.4}]}, {"of": "From the path's start over the saddle. The molecule can desorb instead, so this doesn't rank gases by how readily they react.", "rates": [{"celsius": 25, "log10_per_second": {"r²SCAN+rVV10": -1.9, "rev-vdW-DF2": 0.1, "RPBE": null}, "spread_in_decades": 2.0}, {"celsius": 250, "log10_per_second": {"r²SCAN+rVV10": 4.7, "rev-vdW-DF2": 5.8, "RPBE": null}, "spread_in_decades": 1.1}, {"celsius": 600, "log10_per_second": {"r²SCAN+rVV10": 8.2, "rev-vdW-DF2": null, "RPBE": null}}]}, {"of": "Backwards from the path's end over the saddle.", "rates": [{"celsius": 25, "log10_per_second": {"r²SCAN+rVV10": -34.1, "rev-vdW-DF2": -29.8, "RPBE": -27.6}, "spread_in_decades": 4.3}, {"celsius": 250, "log10_per_second": {"r²SCAN+rVV10": -13.4, "rev-vdW-DF2": -10.9, "RPBE": -9.7}, "spread_in_decades": 2.5}, {"celsius": 600, "log10_per_second": {"r²SCAN+rVV10": -2.4, "rev-vdW-DF2": -0.9, "RPBE": -0.1}, "spread_in_decades": 1.5}]}]}, "notes": ["rev-vdW-DF2's values are less sure, since the program warned of the path's start and the saddle (density in vacuum).", "In rev-vdW-DF2 the atoms' moments differ much from r²SCAN+rVV10's in the surface before the step, the path's start, the saddle and the path's end.", "RPBE's values are less sure, since the program warned of the path's start and the saddle (density in vacuum).", "In RPBE the atoms' moments differ much from r²SCAN+rVV10's in the surface before the step, the path's start, the saddle and the path's end."], "states": {"about": "All of these are r²SCAN+rVV10's, unless a key names another method. An atom's number is its place in the cell, and a bonded neighbour is any atom within about 1.3 times the sum of the covalent radii, which at a saddle can be a mere contact. Energies count from the surface before the step, with any arriving gas far away. An imaginary wavenumber is from DFT's curvature along a direction that the optimiser's model gave, so its size is a lower limit. Stiff vibrations are the harmonic ones above 1300 cm⁻¹, of the atoms around the reacting bonds alone. Atoms' moments are Hirshfeld's. Where a molecule has no bound empty level, its LUMO is a state of its box. A d band's centre is taken from 10 eV below the Fermi level to 5 eV above. The dipole is the whole cell's, and is positive where its positive end is on top.", "in_order": [{"state": "the surface before the step", "is": "a minimum", "bonded_neighbours_Å": {"Mo89": "N60 1.99, N85 2.14, N84 2.14"}, "bader_charges_e": {"Mo89": 0.94}, "moments_muB": {"cell": 0.0, "Mo89": 0.01}, "work_function_eV": 3.78, "d_band_centres_from_the_fermi_level_eV": {"Mo89": -0.63}, "cell's_moment_by_method_muB": {"r²SCAN+rVV10": 0.0, "rev-vdW-DF2": 0.0, "RPBE": 0.0}, "dipole_e_Å": 0.29}, {"state": "the arriving gas", "is": "a molecule of CHF₃", "lengths_Å": {"F99–C97": 1.34}, "stiff_vibrations_per_cm": [1378, 1383, 3103], "bonded_neighbours_Å": {"C97": "H98 1.09, F100 1.34, F99 1.34, F101 1.34", "F99": "C97 1.34"}, "bader_charges_e": {"C97": 1.93, "F99": -0.67}, "homo_lumo_gap_eV": {"r²SCAN+rVV10": 9.86}}, {"state": "the path's start", "is": "a minimum", "energy_eV": -0.42, "lengths_Å": {"F99–C97": 1.36, "Mo89–F99": 2.57}, "stiff_vibrations_per_cm": [1357, 1365, 3127], "bonded_neighbours_Å": {"Mo89": "N60 2.01, N85 2.14, N84 2.16", "C97": "H98 1.09, F100 1.32, F101 1.35, F99 1.36", "F99": "C97 1.36"}, "bader_charges_e": {"Mo89": 1.0, "C97": 1.87, "F99": -0.69, "sum over the atoms from the gas": -0.05}, "moments_muB": {"cell": 0.1, "Mo89": 0.0, "C97": 0.0, "F99": 0.0}, "work_function_eV": 3.62, "dipole_e_Å": 0.42}, {"state": "the saddle", "is": "a saddle", "energy_eV": 0.54, "lengths_Å": {"F99–C97": 1.87, "Mo89–F99": 2.07}, "imaginary_wavenumber_per_cm": 545, "stiff_vibrations_per_cm": [1352, 3177], "bonded_neighbours_Å": {"Mo89": "F99 2.07, N60 2.08, N85 2.15, N84 2.16", "C97": "H98 1.08, F100 1.30, F101 1.32", "F99": "Mo89 2.07"}, "bader_charges_e": {"Mo89": 1.17, "C97": 1.51, "F99": -0.65, "sum over the atoms from the gas": -0.36}, "moments_muB": {"cell": 0.61, "Mo89": 0.04, "C97": 0.29, "F99": 0.04}, "work_function_eV": 3.64, "dipole_e_Å": 0.41}, {"state": "the path's end", "is": "a minimum", "energy_eV": -2.3, "lengths_Å": {"F99–C97": 3.81, "Mo89–F99": 1.9}, "stiff_vibrations_per_cm": [1312, 3000], "bonded_neighbours_Å": {"Mo89": "F99 1.90, N85 2.11, N60 2.11, N84 2.22", "C97": "H98 1.10, F100 1.36, F101 1.51, Mo96 2.21", "F99": "Mo89 1.90"}, "bader_charges_e": {"Mo89": 1.31, "C97": 0.69, "F99": -0.67, "sum over the atoms from the gas": -1.27}, "moments_muB": {"cell": 0.05, "Mo89": 0.0, "C97": 0.0, "F99": 0.0}, "work_function_eV": 4.23, "dipole_e_Å": -0.06, "other_bonds_since_the_reactants": "Mo80–F101 and Mo96–C97 formed"}]}, "structures": {"about": "Positions in Å of the reacting groups and the atoms that hold them, with the vacuum along +z. The minima and saddles are r²SCAN+rVV10's. The slab is periodic in its plane, so two bonded atoms may be printed a cell apart.", "the path's start": "N60 4.50 10.51 10.06; Mo80 1.50 10.51 11.97; N84 3.00 9.00 12.33; N85 6.01 12.02 12.35; Mo89 4.52 10.52 12.07; Mo96 1.48 7.48 12.06; C97 3.10 10.01 15.16; H98 3.11 8.96 14.88; F99 4.17 10.65 14.61; F100 3.16 10.19 16.47; F101 1.99 10.62 14.71", "the saddle": "N60 4.50 10.51 10.04; Mo80 1.49 10.50 11.96; N84 3.00 8.99 12.29; N85 6.03 12.04 12.30; Mo89 4.51 10.52 12.12; Mo96 1.47 7.47 12.06; C97 2.98 9.95 15.17; H98 2.94 8.88 14.98; F99 4.48 10.51 14.19; F100 3.32 10.34 16.36; F101 2.01 10.68 14.67", "the path's end": "N60 4.49 10.51 10.05; Mo80 1.48 10.44 11.96; N84 3.04 9.00 12.08; N85 6.07 12.07 12.35; Mo89 4.59 10.59 12.16; Mo96 1.42 7.51 12.13; C97 1.39 8.27 14.20; H98 0.54 8.09 14.88; F99 4.50 10.46 14.06; F100 2.53 8.06 14.92; F101 1.34 9.78 14.12"}, "notes_on_the_results": {"doubts": ["In r²SCAN+rVV10 this slab is slightly lower with weak magnetic moments, which may be an artefact of the functional.", "The program warned of the electronic state or energy of the saddle (uncompensated moments)."]}, "run_times": ["search for the step's paths with the learned potential PET-MAD and D3(BJ) (101 atoms): 1,609 s on 16 vCPUs (AMD EPYC).", "starts for a second search with the learned potential PET-MAD and D3(BJ) (101 atoms): 216 s on 8 vCPUs (AMD EPYC).", "searches for saddles and their ends with a learned potential, and not DFT (101 atoms): 59 s on one shared H100.", "r²SCAN+rVV10 relaxation, with the learned potential PET-MAD choosing the steps (96 atoms): 664 s on 16 vCPUs (Intel Xeon).", "a run of the DFT code that needed more memory (96 atoms): 3,945 s on 16 vCPUs (AMD EPYC).", "r²SCAN+rVV10 single point, with a search for lower electronic states, 11 runs (96 to 101 atoms): 1,777 to 4,157 s each on 32 vCPUs (AMD EPYC, AMD EPYC 9755, Intel Xeon, Intel Xeon 6975P-C, Intel Xeon Platinum 8488C).", "r²SCAN+rVV10 relaxation of a molecule in the DFT code, with the learned potential PET-MAD choosing the steps (5 atoms): 20 s on 8 vCPUs (AMD EPYC).", "r²SCAN+rVV10 single point of a molecule in the DFT code, with a search for lower electronic states (5 atoms): 22 s on 8 vCPUs (AMD EPYC).", "r²SCAN+rVV10 search for saddles and their ends in the DFT code, with the learned potential PET-MAD choosing the steps (101 atoms): 55,615 s on 32 vCPUs (Intel Xeon).", "r²SCAN+rVV10 relaxation, with the learned potential PET-MAD choosing the steps, 7 runs (101 atoms): 1,819 to 4,535 s each on 32 vCPUs (AMD EPYC 9755, Intel Xeon, Intel Xeon 6975P-C).", "rev-vdW-DF2 single point, with a search for lower electronic states, 2 runs (96 to 101 atoms): 317 to 492 s each on 32 vCPUs (AMD EPYC, AMD EPYC 9755).", "RPBE single point, with a search for lower electronic states, 2 runs (96 to 101 atoms): 248 to 636 s each on 32 vCPUs (AMD EPYC, AMD EPYC 9755).", "rev-vdW-DF2 single point of a molecule in the DFT code, with a search for lower electronic states (5 atoms): 11 s on 8 vCPUs (AMD EPYC).", "RPBE single point of a molecule in the DFT code, with a search for lower electronic states (5 atoms): 7 s on 8 vCPUs (AMD EPYC).", "rev-vdW-DF2 single points on 3 structures in the DFT code, with a search for lower electronic states (101 atoms): 1,803 s on 32 vCPUs (Intel Xeon 6975P-C).", "RPBE single points on 3 structures in the DFT code, with a search for lower electronic states (101 atoms): 1,804 s on 32 vCPUs (Intel Xeon 6975P-C).", "r²SCAN+rVV10 force constants by finite differences in the DFT code, 3 runs (101 atoms): 6,847 to 7,842 s each on 32 vCPUs (AMD EPYC 9755).", "r²SCAN+rVV10 force constants by finite differences in the DFT code (5 atoms): 59 s on 8 vCPUs (AMD EPYC).", "r²SCAN+rVV10 force constants by finite differences in the DFT code (96 atoms): 1,535 s on 16 vCPUs (Intel Xeon)."]}